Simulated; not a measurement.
{"material": "RhSi on CdZnTe₂(001)", "family": "semiconductors under one contact", "design": {"semiconductor": "CdZnTe2", "face": "(001)", "contact": "RhSi"}, "name": "RhSi on CdZnTe₂(001)", "semiconductor": "CdZnTe2", "semiconductor_face": "(001)", "contact": "RhSi", "contact_structure": "FeSi type", "contact_space_group": "P2_13", "spin": "none, so any magnetic order is left out", "terminating_element": null, "segregated_element": null, "method": "Periodic cells of alternating semiconductor and contact, each with two interfaces and its own orientation of the contact, which takes the strain. The learned potential PET-MAD chose each cell's endings and arrangement. Our DFT code then relaxed all but the semiconductor's middle in r²SCAN (with that build's own PAW datasets, at 480 eV). That build's own runs of the bulk crystals set its energies and levels against tables of the crystals' lattices, energies of formation and HSE06 band edges. Those tables and the comparison with measurements were made beforehand, with older builds of our DFT code. A barrier joins r²SCAN's Fermi level to the bulk's HSE06 band edges through the electrostatic potential in that middle, with spin–orbit coupling in the valence edge. It and the interface energy are means of the cell's two interfaces. The interface energy is against the bulk semiconductor and the strained contact, whose strain energy is the learned potential's, at the chemical potentials given, which are in the middle of any range that is left free, and against the pure element for any added atoms. That with no reservoir has each cell at the potentials that favour it least, of those that the two crystals allow with the difference between the two mixed elements held as given. A relaxation has settled once its forces are under 0.12 eV/Å and the next step promises under 0.03 eV, or once they are under 0.35 eV/Å and two steps have gained under 0.03 eV.", "check_against_measurements": {"summary": "The calculated electron barriers were compared with 84 published values, for cleanly laid metals and a few silicides on 16 semiconductors, and their difference between two semiconductors under one contact was 0.42 eV off (root mean square), or 0.38 eV without two partly finished cases. Diamond, SiC, GaN and ZnO were then set aside, as their barriers had been 0.6 to 1.2 eV off in separate checks of changing the contact, and on the other eleven it was 0.30 eV off, against 0.58 eV for predicting none, with barriers that were 0.16 eV too low on average, and nearly 0.4 eV on ZnS, ZnTe and CdTe. The difference between two contacts on one III–V crystal was worse than predicting none, and so was that between two nitrides or other such compounds on Si or Ge. On Ge, counting a later comparison, six of the seven contacts that were calculated under 0.35 eV measure 0.49 to 0.60. The ordered alloys, InAs, GaSb, AlSb, AlP, BP, BAs, BeTe, CdSe, the polar faces of CdS, compound contacts on any of these but Si and Ge, hole barriers, interface energies and the effect of changing the face are unchecked.", "properties": {"electron barrier": {"bar": "missed, with an error in a change of 0.42 eV, against a bar of 0.40 and 1.50 for predicting no change, once two partly finished cases are counted", "least_change_taken_as_resolved": "0.45 eV"}}, "failed": {"a barrier's change between two contacts on one III–V crystal": "an error in a change of 0.22 eV, against a bar of 0.40 and 0.17 for predicting no change", "a barrier's change between two nitrides or other such compounds on Si or Ge": "an error in a change of 0.36 eV, against a bar of 0.40 and 0.26 for predicting no change"}}, "notes": ["with one cell, the barrier is that of the arrangement found, and another search could give a different one", "every interface is clean and at 0 K; the search lets the outer 3 to 4 Å of each crystal mix, which for a reactive metal can take up most or all of the contact, as that may be only 11 Å thick", "the search is short and can miss the lowest arrangement, and the barriers have no image lowering or band bending", "the k-mesh is shifted to leave out the zone's centre, so states at a band's very edge aren't sampled; a negative barrier means that the Fermi level lies in the band, and its size is rough", "VASP supplied the band edges' small steps from the k-mesh to the true extrema, and the spin–orbit shift", "the two mixed elements' chemical potentials differ as the energies of formation of CdTe and ZnTe do, or as nearly as the contact allows", "CdZnTe₂ is an ordered crystal, which stands for the alloy with equal parts", "a parent compound's calculated gap is 0.2 to 0.4 eV too narrow, so this crystal's is probably narrower than the real alloy's"], "caution": "Some of these results are doubtful; see the notes after them.", "electron_barrier_eV": 0.41, "hole_barrier_eV": 1.07, "hse06_band_gap_eV": 1.48, "interface_energy_J_per_m2": 1.18, "interface_energy_with_no_reservoir_J_per_m2": 1.18, "values_are": "means over the cells", "cells_without_a_result": 0, "barrier_standard_error_eV": 0.14, "barrier_standard_error_is": "from the 0.14 eV by which such a contact's cells usually scatter", "chemical_potentials_against_the_elements_eV": {"Cd": -0.56, "Zn": -0.56, "Te": -0.56, "Rh": -0.81, "Si": -0.81}, "cells": [{"contact_face": "(100)", "contact_strains_percent": [-4.6, -4.6], "area_angstrom2": 39.9, "formula": "Cd9Rh24Si24Te18Zn9", "electron_barrier_eV": 0.41, "hole_barrier_eV": 1.07, "interface_energy_J_per_m2": 1.18, "k_mesh": [4, 4, 1], "largest_force_eV_per_angstrom": 0.067, "relaxation_settled": true, "thickest_mixed_layer_angstrom": 0.0, "contact_atoms": 48, "contact_atoms_over_3.6_angstrom_from_the_semiconductors": 37, "structure_from_the_learned_potential": {"lattice_angstrom": [[4.468, 4.468, 0.0], [-4.468, 4.468, 0.0], [0.988, -2.303, 45.024]], "species": ["Si", "Si", "Rh", "Rh", "Rh", "Rh", "Si", "Si", "Si", "Si", "Rh", "Rh", "Zn", "Te", "Te", "Cd", "Cd", "Te", "Te", "Zn", "Zn", "Te", "Te", "Cd", "Cd", "Te", "Te", "Zn", "Zn", "Te", "Te", "Cd", "Cd", "Te", "Te", "Zn", "Zn", "Te", "Te", "Cd", "Cd", "Te", "Te", "Cd", "Zn", "Te", "Te", "Zn", "Rh", "Rh", "Si", "Si", "Si", "Si", "Rh", "Rh", "Rh", "Rh", "Si", "Si", "Si", "Si", "Rh", "Rh", "Rh", "Rh", "Si", "Si", "Si", "Si", "Rh", "Rh", "Rh", "Rh", "Si", "Si", "Si", "Si", "Rh", "Rh", "Rh", "Rh", "Si", "Si"], "cartesian_positions_angstrom": [[1.338, 4.042, -18.145], [-3.121, 4.056, -18.112], [-0.972, 3.143, -17.892], [-0.974, 7.629, -17.885], [0.174, 5.39, -16.577], [0.165, 0.952, -16.507], [2.34, 6.272, -16.15], [-2.114, 6.277, -16.139], [0.172, 7.612, -15.705], [0.15, 3.202, -15.613], [-2.052, 4.013, -15.365], [2.402, 4.019, -15.327], [-0.205, 0.347, -13.74], [-2.328, 4.566, -12.739], [1.818, 4.532, -12.724], [-2.216, 2.337, -11.045], [2.323, 2.382, -11.031], [0.025, 2.219, -9.336], [0.031, 6.69, -9.283], [0.002, 0.002, -7.832], [-0.001, 4.429, -7.834], [2.234, 4.468, -6.376], [-2.234, 4.468, -6.376], [2.234, 2.234, -4.653], [2.234, 6.702, -4.653], [0.0, 6.702, -2.929], [0.0, 2.234, -2.929], [0.0, 0.0, -1.464], [0.0, 4.468, -1.464], [2.234, 4.468, -0.0], [-2.234, 4.468, -0.0], [2.234, 2.234, 1.724], [2.234, 6.702, 1.724], [0.0, 6.702, 3.447], [0.0, 2.234, 3.447], [0.0, 0.0, 4.912], [0.0, 4.468, 4.912], [2.234, 4.468, 6.376], [-2.234, 4.468, 6.376], [2.25, 2.238, 8.099], [2.238, 6.702, 8.085], [-0.005, 2.088, 9.818], [0.021, 6.779, 9.835], [-0.038, 4.41, 11.396], [-4.415, 4.429, 11.42], [2.329, 4.374, 12.975], [-2.327, 4.852, 12.992], [-2.26, 2.317, 13.704], [-2.265, 3.929, 15.588], [2.222, 3.936, 15.635], [0.008, 3.128, 15.924], [-0.024, 7.59, 15.94], [-2.193, 6.197, 16.398], [2.283, 6.19, 16.453], [-0.022, 5.329, 16.839], [-0.005, 0.872, 16.848], [1.156, 7.54, 18.157], [1.149, 3.079, 18.181], [3.299, 3.975, 18.423], [-1.163, 3.975, 18.429], [1.086, 5.345, 19.11], [-3.376, 5.344, 19.1], [-1.079, 1.782, 19.404], [-1.075, 6.257, 19.404], [2.238, 4.021, 20.754], [-2.233, 4.021, 20.747], [0.082, 3.113, 21.025], [0.078, 7.582, 21.032], [-2.157, 6.214, 21.692], [2.312, 6.216, 21.694], [0.001, 5.304, 21.986], [0.002, 0.838, 21.988], [1.158, 3.069, 23.33], [1.155, 7.54, 23.331], [-1.152, 3.982, 23.619], [3.315, 3.983, 23.621], [1.081, 5.347, 24.283], [-3.387, 5.345, 24.293], [-1.078, 1.789, 24.562], [-1.081, 6.253, 24.565], [2.236, 4.03, 25.911], [-2.225, 4.014, 25.923], [0.073, 3.119, 26.196], [0.073, 7.584, 26.2]]}, "structure_relaxed_in_r2scan": {"lattice_angstrom": [[4.468, 4.468, 0.0], [-4.468, 4.468, 0.0], [0.995, -2.35, 45.032]], "species": ["Si", "Si", "Rh", "Rh", "Rh", "Rh", "Si", "Si", "Si", "Si", "Rh", "Rh", "Zn", "Te", "Te", "Cd", "Cd", "Te", "Te", "Zn", "Zn", "Te", "Te", "Cd", "Cd", "Te", "Te", "Zn", "Zn", "Te", "Te", "Cd", "Cd", "Te", "Te", "Zn", "Zn", "Te", "Te", "Cd", "Cd", "Te", "Te", "Cd", "Zn", "Te", "Te", "Zn", "Rh", "Rh", "Si", "Si", "Si", "Si", "Rh", "Rh", "Rh", "Rh", "Si", "Si", "Si", "Si", "Rh", "Rh", "Rh", "Rh", "Si", "Si", "Si", "Si", "Rh", "Rh", "Rh", "Rh", "Si", "Si", "Si", "Si", "Rh", "Rh", "Rh", "Rh", "Si", "Si"], "cartesian_positions_angstrom": [[1.353, 4.124, -18.186], [-3.105, 4.134, -18.141], [-0.945, 3.22, -17.892], [-0.955, 7.706, -17.873], [0.185, 5.446, -16.577], [0.179, 1.002, -16.501], [2.362, 6.29, -16.194], [-2.093, 6.298, -16.159], [0.193, 7.67, -15.719], [0.164, 3.258, -15.649], [-2.048, 4.042, -15.368], [2.42, 4.055, -15.305], [-0.277, 0.22, -13.637], [-2.374, 4.503, -12.746], [1.693, 4.479, -12.714], [-2.2, 2.258, -11.043], [2.326, 2.339, -11.032], [0.031, 2.2, -9.321], [0.035, 6.677, -9.283], [-0.002, -0.012, -7.836], [-0.005, 4.425, -7.842], [2.234, 4.468, -6.376], [-2.234, 4.468, -6.376], [2.234, 2.234, -4.653], [2.234, 6.702, -4.653], [0.0, 6.702, -2.929], [0.0, 2.234, -2.929], [0.0, 0.0, -1.464], [0.0, 4.468, -1.464], [2.234, 4.468, 0.0], [-2.234, 4.468, 0.0], [2.234, 2.234, 1.724], [2.234, 6.702, 1.724], [0.0, 6.702, 3.447], [0.0, 2.234, 3.447], [0.0, 0.0, 4.912], [0.0, 4.468, 4.912], [2.234, 4.468, 6.376], [-2.234, 4.468, 6.376], [2.233, 2.234, 8.102], [2.236, 6.7, 8.09], [-0.008, 2.014, 9.807], [0.009, 6.713, 9.811], [-0.04, 4.347, 11.365], [-4.432, 4.348, 11.418], [2.317, 4.246, 12.941], [-2.327, 4.672, 12.958], [-2.268, 2.143, 13.838], [-2.262, 3.914, 15.574], [2.227, 3.974, 15.61], [0.014, 3.159, 15.93], [-0.032, 7.626, 15.943], [-2.197, 6.212, 16.414], [2.288, 6.181, 16.544], [-0.03, 5.365, 16.822], [0.022, 0.904, 16.83], [1.123, 7.592, 18.148], [1.124, 3.136, 18.16], [3.284, 4.026, 18.434], [-1.183, 4.029, 18.446], [1.067, 5.388, 19.119], [-3.388, 5.399, 19.109], [-1.102, 1.828, 19.392], [-1.092, 6.304, 19.398], [2.26, 4.058, 20.761], [-2.208, 4.059, 20.756], [0.093, 3.162, 21.018], [0.093, 7.632, 21.026], [-2.144, 6.256, 21.705], [2.324, 6.257, 21.705], [0.025, 5.361, 21.969], [0.027, 0.895, 21.966], [1.138, 3.125, 23.337], [1.135, 7.594, 23.338], [-1.161, 4.019, 23.601], [3.308, 4.02, 23.602], [1.074, 5.393, 24.286], [-3.397, 5.391, 24.294], [-1.095, 1.82, 24.544], [-1.095, 6.284, 24.548], [2.261, 4.06, 25.905], [-2.199, 4.043, 25.914], [0.094, 3.147, 26.188], [0.096, 7.61, 26.195]]}}], "notes_on_the_results": {"notes": ["along (001) this ordered alloy is a stack of pure planes, and the search tried only three of each face's four endings, so which parent compound's layer meets the contact, and a surplus of up to a plane, may come from that limit or from only a slight preference"]}, "run_times": ["structure search with the learned potential PET-MAD (84 atoms): 473 s on 16 vCPUs (Intel Xeon).", "r²SCAN relaxation of a contact's cell in our DFT code (84 atoms): 77 s on 16 vCPUs (AMD EPYC).", "r²SCAN single point of a contact's cell in our DFT code (84 atoms): 75 s on 16 vCPUs (AMD EPYC).", "r²SCAN single point of the bulk semiconductor in our DFT code (4 atoms): 4 s on 16 vCPUs (AMD EPYC).", "r²SCAN single points of the bulk references in our DFT code, 3 runs (1 to 8 atoms): 5 to 15 s each on 8 vCPUs (AMD EPYC, Intel Xeon).", "r²SCAN single points of the bulk references in our DFT code, 4 runs (2 to 3 atoms): 4 to 6 s each on 16 vCPUs (AMD EPYC)."]}